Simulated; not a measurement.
{"formula": "SnP2O7", "space_group": "P2_1/c", "property": "electric field gradients and quadrupole couplings", "method": {"name": "r²SCAN", "program": "dft", "known_error": "In our tests on 74 crystals, 83 quadrupole couplings of various elements lay typically 10% from the measured ones, and within 25% four times in five, though small ones can be far off."}, "notes": ["The gradients are for atoms at rest. Vzz is the tensor's principal value of largest size. A coupling is the size of eQVzz/h, for the isotope's tabulated quadrupole moment Q (Stone, IAEA, INDC(NDS)-0833, 2021). A site's number counts its element's sites in the structure's order.", "Spin–orbit coupling is left out, which can move the gradients at and beside Sn. In our tests it moved some heavy elements' by next to nothing, and Bi's in Bi₂Se₃ by over half.", "The remaining notes are on the crystal's structure and ground state.", "The gap in r²SCAN is typically 20 to 30% too narrow, by our tests."], "caution": "Some of these results are doubtful; see the notes after them.", "structure": {"cell": {"a": 8.2, "b": 5.222, "c": 13.45, "beta": 108.99}, "sites": [["Sn", "4e", 0.2315, 0.2474, 0.1474], ["P", "4e", 0.2004, 0.7419, 0.4808], ["P", "4e", 0.3255, 0.7278, 0.3014], ["O", "4e", 0.0264, 0.6945, 0.902], ["O", "4e", 0.2126, 0.0353, 0.0175], ["O", "4e", 0.2153, 0.5611, 0.7347], ["O", "4e", 0.2401, 0.0328, 0.7732], ["O", "4e", 0.2612, 0.5738, 0.0718], ["O", "4e", 0.3375, 0.7238, 0.9205], ["O", "4e", 0.4917, 0.2284, 0.1997]], "relaxed_in": "r²SCAN", "starting_structure": "a calculated one from the Materials Project"}, "values": {"sites": {"Sn": {"Vzz_1e21_V_per_m2": -3.04, "asymmetry": 0.94}, "P1": {"Vzz_1e21_V_per_m2": 3.73, "asymmetry": 0.11}, "P2": {"Vzz_1e21_V_per_m2": 4.13, "asymmetry": 0.21}, "O1": {"Vzz_1e21_V_per_m2": 11.9, "asymmetry": 0.16, "Vzz_axis": "at 13° to its shortest bond (to P)", "isotope": "17O", "quadrupole_coupling_size_MHz": 7.36, "highest_NQR_line_MHz": 2.2}, "O2": {"Vzz_1e21_V_per_m2": 11.7, "asymmetry": 0.27, "Vzz_axis": "at 15° to its shortest bond (to P)", "isotope": "17O", "quadrupole_coupling_size_MHz": 7.27, "highest_NQR_line_MHz": 2.15}, "O3": {"Vzz_1e21_V_per_m2": 12.1, "asymmetry": 0.25, "Vzz_axis": "at 14° to its shortest bond (to P)", "isotope": "17O", "quadrupole_coupling_size_MHz": 7.46, "highest_NQR_line_MHz": 2.21}, "O4": {"Vzz_1e21_V_per_m2": 10.6, "asymmetry": 0.59, "Vzz_axis": "at 19° to its shortest bond (to P)", "isotope": "17O", "quadrupole_coupling_size_MHz": 6.56, "highest_NQR_line_MHz": 1.86}, "O5": {"Vzz_1e21_V_per_m2": 12.0, "asymmetry": 0.16, "Vzz_axis": "towards a neighbouring P", "isotope": "17O", "quadrupole_coupling_size_MHz": 7.42, "highest_NQR_line_MHz": 2.21}, "O6": {"Vzz_1e21_V_per_m2": 13.7, "asymmetry": 0.43, "Vzz_axis": "at 24° to its shortest bond (to P)", "isotope": "17O", "quadrupole_coupling_size_MHz": 8.49, "highest_NQR_line_MHz": 2.46}, "O7": {"Vzz_1e21_V_per_m2": 12.7, "asymmetry": 0.16, "Vzz_axis": "towards a neighbouring P", "isotope": "17O", "quadrupole_coupling_size_MHz": 7.88, "highest_NQR_line_MHz": 2.35}}}, "ground_state": {"method": "r²SCAN", "program": "dft", "energy_above_hull_meV_per_atom": 0, "magnetic_order": "none"}, "notes_on_the_results": {"notes": ["By Löwdin's projections, O3's p orbital along the axis of Vzz holds 1.51 electrons, and the two across it 1.81 each on average; O6's p orbital along the axis of Vzz holds 1.47 electrons, and the two across it 1.81 each on average; O7's p orbital along the axis of Vzz holds 1.52 electrons, and the two across it 1.82 each on average. These counts move charge from anions to cations, so they compare only between sites with like neighbours, and to about 0.03 electron. In our tests such counts followed large changes of a gradient, but not always those of about 10%.", "Where the asymmetry is near 1, Vzz's sign and axis say little."]}, "run_times": {"this_property": ["r²SCAN single point with electric field gradients (40 atoms, 80 k-points): 24 s on 16 vCPUs (Intel Xeon).", "r²SCAN single point (40 atoms, 80 k-points): 41 s on 16 vCPUs (Intel Xeon).", "Together these used 17 vCPU-minutes."]}}